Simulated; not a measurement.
{"material": "amorphous SiO₂/largely crystalline HfO₂ with an oxide layer of 50% Tc and 50% Y, at 3.6×10¹⁴ cations/cm²", "family": "thinner and thicker dipole layers between amorphous silica and largely crystalline hafnia", "design": {"dopant": "Tc", "codopant": "Y", "share": 50, "cations": 4}, "added_cations_1e14_per_cm2": {"Tc": 1.81, "Y": 1.81}, "method": "Learned potentials made this structure. NEP89 quenched the two films, and PET-MAD relaxed them, and then, with every mass set to 25 u, melted the middle of the stack at 5000 K, held it at 3200 K for 4.5 ps, cooled it to 1400 K in 9 ps and then to 100 K, and relaxed it. r²SCAN at 500 eV (PAW, Γ point, dipole correction) then relaxed it for up to 12 steps, towards 0.12 eV/Å. Atoms tagged 0 stayed where the potentials put them, and those tagged 2 moved as one body. The undoped stacks' and crystalline oxides' values were calculated beforehand in the DFT code, with the same PAW files. A threshold shift is the vacuum step of a blank, which is the same stack with a layer of HfO₂, less this stack's. In trials with Tc alone, at eight cations a cell, no chain of bonds joined the silica to the hafnia in 8 of 11 cells. The shift of such a cell is that of two separate faces with the oxide between them, and not of a bonded gate stack. The blank's layer has as many cations as this one. What HSE06 adds to the blank is taken from a blank with eight. No cell was tested for whether bonds still join the silica to the hafnia.", "check_against_measurements": "At this dose the method failed its check. With La, Al and Y, mean shifts from the blank were 0.165 V off, where predicting no shift gives 0.166, though the three came out in the measured order. From the stack with no layer, which wasn't the check's zero, they were 0.05 V off. The measured values were interpolated or scaled from other doses, and the other elements and quantities are unchecked at this one. No measured shift was compared for Tc. Measured with Y alone, in other stacks: −0.14 V for 0.1 nm of its oxide, and −0.22 V for 0.7 nm (Zheng et al., IEEE Transactions on Electron Devices, 2022).", "limits": "There is no silicon channel, gate metal or fixed charge, and the layer was put at the interface by hand. The potentials have no explicit long-range electrostatics. PET-MAD's energies favour large dipoles more than r²SCAN's do, so it probably exaggerates differences between layers. The slab's free faces can set its gap. The melt's height is fixed by an assumed volume for each oxide, which the added thickness mostly repeats.", "note": "This is one small glass. Its step scatters from glass to glass by 0.6 to 1.2 V, depending on the layer, so only the mean of many is a prediction. A state's shares are as the DFT code divides it among the atoms, and another division would give other shares.", "zero_of_the_shifts": "The blank only adds HfO₂ to HfO₂, which should shift nothing, yet its vacuum step lies 0.21 ± 0.05 V from that of the stack with no layer, for an unknown cause. So the zero of these shifts is unsure by about that much, and those from the blank were mostly more negative than the measured ones.", "threshold_shift_of_all_cells_V": {"mean": -0.266, "standard_error": 0.083, "cells": 114, "mean_from_the_stack_with_no_layer": -0.044}, "r2SCAN": {"vacuum_step_hafnia_less_silica_eV": -1.4, "slab_gap_eV": 1.723, "highest_filled_state_shares": {"Si": 0.0, "O": 0.95, "Hf": 0.03, "Y": 0.01, "Tc": 0.0}, "lowest_empty_state_shares": {"Si": 0.0, "O": 0.48, "Hf": 0.03, "Y": 0.0, "Tc": 0.49}, "threshold_shift_V": 0.168, "largest_force_left_eV_per_angstrom": 0.106, "dopants": {"Tc": {"effective_coordination_number": 4.07, "oxygen_bond_angstrom": 1.744, "share_of_its_oxygens_on_Si": 0.11, "share_of_its_oxygens_on_Hf": 0.44}, "Y": {"effective_coordination_number": 4.62, "oxygen_bond_angstrom": 2.247, "share_of_its_oxygens_on_Si": 0.45, "share_of_its_oxygens_on_Hf": 0.55}}, "Si_O_Si_bridges": 44, "oxygens_on_one_Si": 8, "O_O_bonds": 0}, "structure_from_the_learned_potentials": {"cell_angstrom": [10.5, 10.5, 29.0], "elements": "Si Si O O Si O Si O Si Si O O O O O O Si O O Si O O Si O O O O O Si O O O O Si O O Si Si O O Si O Si Si O O Si Si O O O O O O Si O O O O O O O Si O O Si O Si Si O O Si O O O Hf Hf O Hf Hf O Hf Hf O O O O O O Hf O O O O O O O O O Hf Hf O O O Hf Hf O O O Hf O O O O Hf O Hf O O Hf Hf O Hf Hf Hf Hf O O O O O Hf O Hf O O O O O Hf O O O Hf O Y O O Y O O O O O O O Tc Tc", "tags": "10101111000111100010000110110000000110011110001110101001110001100001000111221222111212212211122122212112111212222121112212112121112222112121112211111111111111", "positions_angstrom": [[0.686, 3.527, 12.13], [3.743, 7.962, 6.365], [10.214, 7.244, 13.074], [6.683, 7.696, 8.26], [9.572, 6.141, 12.118], [1.286, 7.881, 9.657], [7.153, 10.056, 11.853], [2.721, 5.627, 9.432], [7.82, 4.75, 7.418], [2.595, 2.684, 7.695], [5.491, 1.182, 6.532], [3.452, 0.023, 13.368], [5.788, 6.989, 13.556], [7.367, 8.552, 12.379], [6.488, 9.913, 10.368], [7.615, 5.301, 8.937], [2.109, 6.927, 8.675], [10.08, 1.79, 8.531], [6.175, 6.766, 10.718], [6.416, 6.373, 9.145], [4.412, 10.348, 8.494], [3.906, 3.559, 8.014], [4.159, 0.345, 6.957], [6.051, 0.351, 12.776], [8.562, 0.378, 11.934], [9.396, 4.462, 7.255], [4.324, 2.428, 12.746], [4.31, 0.718, 10.861], [6.806, 7.455, 6.649], [1.114, 6.364, 7.543], [6.284, 1.548, 9.028], [2.072, 2.208, 9.131], [2.573, 7.153, 5.513], [4.028, 4.717, 9.135], [5.128, 5.672, 8.482], [0.181, 3.198, 10.631], [10.157, 7.869, 9.753], [6.64, 1.864, 7.463], [7.368, 5.939, 6.393], [2.248, 3.984, 12.054], [3.436, 10.225, 15.012], [10.253, 4.741, 12.576], [10.074, 10.277, 11.658], [9.496, 8.738, 6.721], [3.752, 9.564, 6.065], [1.523, 3.654, 7.021], [4.536, 0.848, 12.459], [0.604, 1.93, 9.749], [4.431, 3.982, 10.524], [0.493, 5.216, 5.325], [7.978, 5.988, 12.414], [6.892, 3.44, 7.186], [0.628, 2.246, 13.099], [9.544, 8.254, 8.282], [1.056, 6.641, 5.951], [9.752, 6.477, 10.503], [9.695, 8.998, 10.772], [0.561, 0.644, 10.707], [3.296, 7.754, 7.93], [2.926, 1.389, 6.804], [8.011, 1.134, 7.065], [0.363, 9.981, 13.045], [3.826, 3.769, 12.001], [10.473, 7.84, 5.768], [5.292, 7.533, 6.033], [9.605, 1.288, 7.037], [10.063, 10.273, 6.655], [5.372, 0.37, 9.68], [0.107, 3.94, 6.317], [7.954, 8.522, 6.178], [10.096, 2.412, 5.929], [6.749, 7.033, 12.254], [1.739, 3.701, 17.355], [5.544, 7.512, 17.636], [1.907, 4.222, 21.858], [8.627, 0.721, 23.239], [6.755, 2.271, 18.09], [4.625, 7.727, 21.664], [3.38, 0.723, 23.249], [6.041, 2.472, 22.139], [3.302, 3.054, 19.327], [1.621, 9.615, 18.12], [1.737, 4.367, 19.305], [9.878, 4.225, 21.653], [0.661, 2.518, 20.058], [9.876, 0.724, 21.657], [4.676, 2.476, 23.615], [5.644, 9.439, 19.989], [4.626, 0.727, 21.661], [0.794, 5.973, 22.139], [10.214, 4.386, 18.403], [3.745, 3.99, 15.296], [5.083, 1.055, 17.816], [9.875, 7.724, 21.654], [1.906, 7.725, 21.859], [8.308, 8.381, 15.864], [9.924, 2.476, 23.613], [7.484, 9.474, 23.663], [7.483, 5.969, 23.668], [8.889, 9.902, 17.053], [6.041, 9.473, 22.141], [5.746, 2.272, 19.982], [5.812, 6.035, 20.134], [2.233, 2.473, 23.675], [9.874, 7.756, 19.491], [9.897, 0.932, 19.608], [5.094, 3.507, 17.494], [2.234, 9.474, 23.674], [0.732, 9.52, 19.971], [3.378, 7.723, 23.251], [7.156, 0.723, 21.848], [4.626, 4.23, 21.664], [1.906, 0.723, 21.861], [6.061, 5.338, 15.518], [0.793, 2.473, 22.143], [3.41, 5.669, 19.146], [4.965, 4.315, 19.433], [1.987, 9.487, 15.376], [9.925, 9.469, 23.614], [8.63, 7.72, 23.24], [8.699, 4.425, 19.756], [7.482, 2.471, 23.662], [4.368, 0.433, 19.534], [4.745, 7.591, 19.349], [0.792, 9.472, 22.142], [0.926, 0.866, 14.486], [7.156, 4.223, 21.849], [8.453, 2.247, 19.402], [10.399, 5.266, 15.655], [8.796, 9.506, 19.11], [7.152, 7.721, 21.855], [3.378, 4.223, 23.25], [9.925, 5.97, 23.61], [8.629, 4.22, 23.238], [2.652, 0.839, 18.322], [8.546, 6.356, 19.532], [4.676, 5.974, 23.625], [3.286, 9.016, 19.045], [2.233, 5.974, 23.67], [3.412, 2.408, 17.228], [7.634, 0.836, 17.045], [0.743, 6.059, 20.05], [4.678, 9.476, 23.62], [6.039, 5.971, 22.147], [3.73, 6.691, 15.22], [6.135, 7.959, 15.65], [7.015, 4.226, 18.814], [4.772, 9.597, 15.519], [10.407, 8.288, 14.816], [8.642, 3.421, 16.707], [0.195, 8.209, 17.59], [4.506, 4.957, 12.89], [2.92, 1.249, 15.523], [0.363, 2.515, 15.641], [0.093, 0.507, 17.803], [9.953, 10.42, 15.375], [10.297, 3.866, 16.578], [4.592, 5.343, 14.672]]}, "structure_after_r2SCAN": {"cell_angstrom": [10.5, 10.5, 29.0], "elements": "Si Si O O Si O Si O Si Si O O O O O O Si O O Si O O Si O O O O O Si O O O O Si O O Si Si O O Si O Si Si O O Si Si O O O O O O Si O O O O O O O Si O O Si O Si Si O O Si O O O Hf Hf O Hf Hf O Hf Hf O O O O O O Hf O O O O O O O O O Hf Hf O O O Hf Hf O O O Hf O O O O Hf O Hf O O Hf Hf O Hf Hf Hf Hf O O O O O Hf O Hf O O O O O Hf O O O Hf O Y O O Y O O O O O O O Tc Tc", "tags": "10101111000111100010000110110000000110011110001110101001110001100001000111221222111212212211122122212112111212222121112212112121112222112121112211111111111111", "positions_angstrom": [[0.659, 3.783, 12.0], [3.743, 7.962, 6.365], [10.026, 7.547, 13.134], [6.683, 7.696, 8.26], [9.494, 6.387, 12.186], [1.282, 7.862, 9.673], [7.137, 10.142, 11.842], [2.72, 5.627, 9.432], [7.82, 4.75, 7.418], [2.595, 2.684, 7.695], [5.491, 1.182, 6.532], [3.364, 0.302, 13.358], [5.645, 7.282, 13.417], [7.41, 8.636, 12.331], [6.444, 9.95, 10.382], [7.615, 5.301, 8.937], [2.109, 6.927, 8.675], [10.08, 1.79, 8.531], [6.174, 6.808, 10.701], [6.416, 6.373, 9.145], [4.412, 10.348, 8.494], [3.906, 3.559, 8.014], [4.159, 0.345, 6.957], [6.012, 0.383, 12.791], [8.53, 0.476, 11.938], [9.396, 4.462, 7.255], [4.456, 2.592, 12.754], [4.306, 0.834, 10.861], [6.806, 7.455, 6.649], [1.114, 6.364, 7.543], [6.284, 1.548, 9.028], [2.072, 2.208, 9.131], [2.573, 7.153, 5.513], [4.028, 4.717, 9.135], [5.128, 5.672, 8.482], [0.218, 3.479, 10.47], [10.16, 7.993, 9.768], [6.64, 1.864, 7.463], [7.368, 5.939, 6.393], [2.271, 4.018, 12.068], [3.356, 10.757, 15.022], [10.349, 5.055, 12.515], [10.082, 10.464, 11.681], [9.496, 8.738, 6.721], [3.752, 9.564, 6.065], [1.523, 3.654, 7.021], [4.538, 1.001, 12.453], [0.586, 2.091, 9.732], [4.451, 4.004, 10.517], [0.493, 5.216, 5.325], [7.914, 6.099, 12.509], [6.892, 3.44, 7.186], [0.357, 2.505, 12.926], [9.544, 8.254, 8.282], [1.056, 6.641, 5.951], [9.594, 6.706, 10.57], [9.82, 9.227, 10.704], [0.539, 0.916, 10.803], [3.296, 7.754, 7.93], [2.926, 1.389, 6.804], [8.011, 1.134, 7.065], [0.376, 10.23, 13.08], [3.865, 3.898, 12.012], [10.473, 7.84, 5.768], [5.292, 7.533, 6.033], [9.605, 1.288, 7.037], [10.063, 10.273, 6.655], [5.342, 0.409, 9.684], [0.107, 3.94, 6.317], [7.954, 8.522, 6.178], [10.096, 2.412, 5.929], [6.717, 7.152, 12.21], [1.664, 4.455, 17.126], [5.395, 8.122, 17.432], [1.773, 4.986, 21.606], [8.493, 1.485, 22.988], [6.616, 2.98, 17.894], [4.492, 8.491, 21.413], [3.246, 1.487, 22.998], [5.907, 3.237, 21.887], [3.194, 3.784, 19.091], [1.497, 10.312, 17.789], [1.623, 5.111, 19.083], [9.744, 4.989, 21.402], [0.545, 3.274, 19.807], [9.743, 1.488, 21.406], [4.542, 3.24, 23.364], [5.484, 10.188, 19.74], [4.492, 1.491, 21.41], [0.66, 6.737, 21.888], [10.117, 5.11, 18.121], [3.544, 4.509, 15.14], [4.924, 1.773, 17.627], [9.741, 8.488, 21.403], [1.772, 8.489, 21.608], [8.116, 9.0, 15.756], [9.79, 3.24, 23.362], [7.35, 10.238, 23.412], [7.35, 6.733, 23.417], [8.666, 10.635, 16.84], [5.907, 10.237, 21.89], [5.633, 3.047, 19.759], [5.699, 6.779, 19.886], [2.1, 3.238, 23.423], [9.73, 8.507, 19.257], [9.831, 1.665, 19.35], [4.973, 4.206, 17.266], [2.101, 10.238, 23.422], [0.584, 10.265, 19.721], [3.245, 8.487, 22.999], [7.022, 1.487, 21.596], [4.492, 4.995, 21.412], [1.772, 1.487, 21.609], [5.78, 5.929, 15.511], [0.66, 3.237, 21.891], [3.284, 6.405, 18.917], [4.862, 5.066, 19.181], [1.919, 10.064, 15.548], [9.792, 10.234, 23.362], [8.496, 8.484, 22.989], [8.604, 5.157, 19.48], [7.349, 3.235, 23.411], [4.164, 1.145, 19.314], [4.594, 8.323, 19.132], [0.659, 10.236, 21.891], [0.813, 1.336, 14.398], [7.022, 4.987, 21.597], [8.36, 2.959, 19.114], [10.53, 6.087, 15.474], [8.641, 10.261, 18.874], [7.019, 8.485, 21.604], [3.245, 4.987, 22.998], [9.791, 6.735, 23.359], [8.495, 4.985, 22.987], [2.464, 1.562, 18.106], [8.427, 7.081, 19.302], [4.542, 6.738, 23.374], [3.132, 9.737, 18.786], [2.099, 6.738, 23.418], [3.3, 3.109, 17.006], [7.48, 1.619, 16.732], [0.614, 6.804, 19.796], [4.544, 10.24, 23.368], [5.905, 6.735, 21.895], [3.463, 7.216, 14.84], [6.012, 8.465, 15.473], [6.924, 4.954, 18.521], [4.701, 10.162, 15.533], [10.221, 8.703, 14.838], [8.65, 4.282, 16.293], [0.034, 8.872, 17.365], [4.493, 5.189, 12.785], [2.833, 1.815, 15.341], [0.379, 3.253, 15.343], [-0.057, 1.205, 17.52], [9.802, 10.955, 15.199], [10.315, 4.607, 16.282], [4.415, 5.857, 14.506]]}, "run_times": ["melt and quench of 2 cells with the learned potential PET-MAD, 64 runs (158 atoms): 2,080 to 5,128 s each on 4 vCPUs (AMD EPYC, Intel Xeon).", "r²SCAN relaxation, 128 runs (158 atoms): 125 to 677 s each on 16 vCPUs (AMD EPYC, Intel Xeon).", "HSE06 single point, 3 runs (158 atoms): 720 to 1,061 s each on 16 vCPUs (AMD EPYC)."]}